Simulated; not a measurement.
{"formula": "Zr3TiN", "space_group": "C2/m", "property": "plasma frequency and Fermi velocity", "method": {"name": "r²SCAN", "program": "The DFT code and BoltzTraP2 26.3.1", "known_error": "In our tests on 28 metals, its plasma frequencies missed the measured ones by 13% in the median and were mostly too high, most of all in the magnets Fe and FeSn, at 1.7 and 2.6 times the measured."}, "notes": ["BoltzTraP2 interpolated the bands from 3285 irreducible k-points. The sums over the Fermi surface are at 300 K, without spin–orbit coupling. The plasma frequency is Drude's, unscreened. All electrons are taken to have one mean free path λ, which isn't calculated. Correlations that make electrons heavier are left out.", "These are the figures of the magnetic order that is given, and can change much with that order.", "The remaining notes are on the crystal's structure and ground state.", "r²SCAN can give a metal moments that are too large, or that the real one lacks, and can choose the wrong order."], "caution": "The crystal's structure or ground state is in some doubt; see the notes after the results.", "structure": {"cell": {"a": 7.331, "b": 10.107, "c": 6.07, "beta": 124.83}, "sites": [["Zr", "4i", 0.0729, 0, 0.3114], ["Zr", "8j", 0.2488, 0.2243, 0.7525], ["Ti", "4i", 0.4357, 0, 0.1745], ["N", "4i", 0.2581, 0, 0.7589]], "relaxed_in": "r²SCAN", "starting_structure": "a calculated one from the Alexandria database"}, "values": {"plasma_frequency_eV": 2.25, "rms_fermi_velocity_1e5_m_per_s": 2.25, "resistivity_times_mean_free_path_1e-16_ohm_m2": 25.1, "lowest_plasma_frequency_eV": 1.51, "highest_plasma_frequency_eV": 2.81, "resistivity_times_mean_free_path_along_best_axis_1e-16_ohm_m2": 17.2, "resistivity_times_mean_free_path_along_worst_axis_1e-16_ohm_m2": 47.5}, "ground_state": {"method": "r²SCAN", "program": "dft", "energy_above_hull_meV_per_atom": 76, "magnetic_order": "antiferromagnetic", "kind_of_order_is_decided_in_this_method": false}, "notes_on_the_results": {"notes": ["The plasma frequency is 2.81 eV at 2° from [10−1], 2.24 at 15° from [101] and 1.51 along b, with a root mean square of 2.25. On their own k-mesh, these sums have 0.71 states per eV and atom at the Fermi level.", "The resistivity times λ is 17.2 × 10⁻¹⁶ Ω m² at 4° from [10−1], 24.9 at 9° from [101] and 47.5 along b, with a harmonic mean of 25.1.", "The remaining notes are on the crystal's structure and ground state.", "The magnetic order is undecided, since the lowest states are too close to rank with confidence."]}, "run_times": {"this_property": ["r²SCAN single point with band energies, 16 runs (20 atoms, 256 k-points, spin-polarised): from 57 s (bands at 73 k-points) to 2.4 min (bands at 547 k-points) on 16 vCPUs (AMD EPYC), summing to 29 min.", "BoltzTraP2, band interpolation and Boltzmann transport, 4 runs (20 atoms, 24 bands): from 4 s (73 irreducible k-points) to 14 s (1,228 irreducible k-points) on 4 vCPUs (AMD EPYC), summing to 29 s.", "BoltzTraP2, band interpolation and Boltzmann transport (20 atoms, 24 bands, 3,285 irreducible k-points): 40 s on 32 vCPUs (AMD EPYC).", "Together these used 8.1 vCPU-hours."]}}